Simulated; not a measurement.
{"formula": "Co2AlSi2", "space_group": "P-3m1", "property": "dilute substitutional solute", "of": {"solute": "Rh"}, "method": {"name": "r²SCAN supercell, relaxed in a fixed cell and corrected for its strain", "program": "dft", "known_error": "In pure non-magnetic metals, plain r²SCAN missed 22 measured heats of solution by 0.13 eV on average and up to 0.5, 32 changes of volume by 0.6 Å³ and up to 3.8, with transition metals' the worst, and 18 bindings with a vacancy by 0.07 eV and up to 0.2, and all three heats at saturation were 0.3 to 0.7 eV too high; no compound was checked."}, "notes": ["One atom of Rh took the place of one of Co or Si or Al in a supercell of 70 atoms that repeats every 10.0 Å, and the atoms were relaxed in the fixed cell. Each of three unlike sites was calculated.", "The remaining notes are on the crystal's structure and ground state.", "A real form can lie above another if it is made at high pressure or temperature. DFT can also misrank two forms, as r²SCAN puts rutile above anatase, and hcp Co above bcc.", "r²SCAN puts the magnetic metals Cr, Fe and Co too low in energy beside many of their compounds, so one that has been made can seem unstable, most of all where that element is among its competing phases."], "caution": "Some of these results are doubtful; see the notes after them.", "values": {"replaces": "Co", "heat_of_solution_from_its_element_eV": -1.21, "chemical_potential_of_the_replaced_atom_for_that_heat_from_its_element_eV": -0.8, "heat_of_solution_at_saturation_eV": 0.84, "change_of_volume_Å3_per_solute_atom": 6.3}, "structure": {"cell": {"a": 3.894, "c": 4.583}, "sites": [["Co", "2d", "1/3", "2/3", 0.1618], ["Al", "1a", 0, 0, 0], ["Si", "2d", "1/3", "2/3", 0.6519]], "relaxed_in": "r²SCAN", "starting_structure": "a calculated one from the Materials Project"}, "ground_state": {"method": "r²SCAN", "program": "dft", "energy_above_hull_meV_per_atom": 31, "magnetic_order": "none"}, "notes_on_the_results": {"notes": ["Its heat of solution on Co is −1.21 eV, counted from fcc Rh (space group Fm-3m), so dissolving it gives off heat. That is for the growth of the host that favours the solute most, with a chemical potential, counted from the element at 0 K, of −0.80 eV for Co, in equilibrium with solid CoSi₂ from the Materials Project, solid Co₆Al₅Si from Alexandria and solid Co₂Al₃Si (structure by analogy). The heat would be 1.38 eV on Si and 1.69 eV on Al, in the growth that favours each. At saturation the heat on Co is 0.84 eV, with chemical potentials, counted from the elements at 0 K, of −2.05 eV for Rh and −0.80 eV for Co, in equilibrium with solid CoSi₂ from the Materials Project, solid Co₆Al₅Si from Alexandria, solid Co₂Al₃Si (structure by analogy) and solid Rh₂Al₅ from the Materials Project. That heat depends on how stable solid Co₆Al₅Si and solid Co₂Al₃Si really are, for which only a predicted structure was used. The higher the heat at saturation, the less dissolves.", "With the Rh on Co, relaxing moves the nearest atoms: 5 Si by 0.09 Å outwards on average; 3 Al by 0.05 Å outwards; 3 Co by 0.02 Å outwards. The Rh ends 0.04 Å off the site, and as nearest neighbours has 5 Si at 2.30 to 2.49 Å, 3 Al at 2.43 Å and 3 Co at 2.73 Å. By the cell's stress and the host's bulk modulus, each atom of Rh would swell the crystal by 6.3 Å³, or 52% of a mean atom's volume. For the fixed cell's strain, 0.02 eV has been taken off its energy there. The Rh has next to no moment.", "On Si the Rh would change the volume by +4.8 Å³, has a moment of 0.20 μB, and has 5 Co at 2.29 to 2.52 Å and 3 Si at 2.60 Å. On Al it would change the volume by +3.5 Å³, has next to no moment, and has 6 Co at 2.41 to 2.50 Å and 6 Si at 2.51 to 2.88 Å.", "No site between the atoms was calculated. Each cell was relaxed again after the Rh had been pushed 0.3 Å off its place, so that no symmetry could hold it. That lowered the cell's energy by 0.04 eV for the lone Rh on Al, and the results above are for that form. A lower form may still have been missed. Zero-point motion and the entropy of vibrations are left out.", "The remaining notes are on the crystal's structure and ground state.", "The crystal lies 31 meV per atom above another structure of this formula, one from our own calculations in space group P3m1."]}, "run_times": {"this_property": ["Choice of a supercell: 3 s on 16 vCPUs (AMD EPYC).", "r²SCAN single point (5 atoms, 2,520 k-points): 24 s on 4 vCPUs (AMD EPYC).", "r²SCAN single point, 2 runs (5 atoms, 2,520 k-points): 43 s each on 4 vCPUs (AMD EPYC).", "r²SCAN single point, 8 runs (70 atoms): from 70 s (3×3×3 k-mesh, spin-polarised) to 12 min (180 k-points, spin-polarised) on 16 vCPUs (AMD EPYC), summing to 32 min.", "r²SCAN relaxation in a fixed cell, 11 runs (70 atoms, 3×3×3 k-mesh): from 32 s (4 steps) to 3.1 min (spin-polarised, 5 steps) on 16 vCPUs (AMD EPYC), summing to 17 min.", "Together these used 13 vCPU-hours.", "Its runs, timed or not, include those on the perfect crystal, but not any shared ones behind its elements' energies and its competing phases."]}}